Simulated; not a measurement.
{"formula": "Gd2NBr3", "space_group": "P-1", "property": "dielectric response", "method": {"name": "r²SCAN+rVV10 finite displacements for the vibrations and the Born charges, by forces and Berry phases, and HSE06 perturbation theory for the electronic permittivity, at 0 K, in its magnetic order", "program": "dft", "known_error": "In our tests of this method on magnetic insulators in which HSE06 gave a value, most of them with a U, the electronic permittivity was typically 5% from the measured one (12 crystals, whose mean errors reached 10%), and the static one typically 7% (15, many measured at room temperature, whose mean errors reached 21%)."}, "notes": ["The indices and the reflectance, at normal incidence, hold well below the gap and above the vibrations, and the polarisability is by Clausius and Mossotti's relation. A single permittivity is a mean over directions, and the single index and the reflectance follow from the mean electronic permittivity. The principal indices are listed lowest first, and the birefringence is their spread.", "Tensors have x along a and y in the plane of a and b, and a Born tensor is that of the atom at its site's listed position, with a row for each direction of the field. An element's sites are numbered in the structure's order.", "The listed frequencies are harmonic, at Γ and transverse, with each degenerate set given once. Stability away from Γ wasn't calculated.", "The remaining notes are on the crystal's structure and ground state.", "The gap of a halide in r²SCAN+rVV10 is typically 25 to 35% too narrow, by our tests.", "r²SCAN+rVV10 can choose the wrong magnetic order, or give one to a crystal that really has none."], "caution": "Some of these results are doubtful; see the notes after them.", "structure": {"cell": {"a": 8.231, "b": 8.338, "c": 10.264, "alpha": 107.25, "beta": 103.84, "gamma": 99.24}, "sites": [["Gd", "2i", 0.0725, 0.4182, 0.3566], ["Gd", "2i", 0.2002, 0.2571, 0.6742], ["Gd", "2i", 0.3443, 0.5789, 0.0596], ["Gd", "2i", 0.4073, 0.6601, 0.7291], ["N", "2i", 0.1529, 0.4773, 0.5934], ["N", "2i", 0.4023, 0.4721, 0.8521], ["Br", "2i", 0.035, 0.6394, 0.1731], ["Br", "2i", 0.0731, 0.0698, 0.3629], ["Br", "2i", 0.2237, 0.8167, 0.9113], ["Br", "2i", 0.2255, 0.2558, 0.1122], ["Br", "2i", 0.4291, 0.656, 0.4364], ["Br", "2i", 0.4546, 0.0547, 0.7418]], "relaxed_in": "r²SCAN+rVV10", "starting_structure": "a measured one from the Crystallography Open Database"}, "values": {"static_permittivity": 10.5, "electronic_permittivity": 4.12, "ionic_permittivity": 6.36, "refractive_index": 2.03, "principal_refractive_indices": [1.985, 2.018, 2.087], "birefringence": 0.103, "reflectance_below_the_gap": 0.116, "electronic_polarisability_Å3_per_formula_unit": 19.3, "static_permittivity_tensor": [[11.1, -0.64, 0.8], [-0.64, 9.11, -1.01], [0.8, -1.01, 11.2]], "electronic_permittivity_tensor": [[4.13, -0.06, 0.1], [-0.06, 4.0, -0.13], [0.1, -0.13, 4.24]], "born_charges_e": [{"site": "Gd1", "mean": 3.47, "tensor": [[3.82, -0.28, 0.11], [-0.43, 2.6, -0.58], [0.13, -0.53, 3.99]]}, {"site": "Gd2", "mean": 3.67, "tensor": [[3.27, -0.09, 0.5], [-0.09, 4.08, 0.29], [0.55, 0.3, 3.65]]}, {"site": "Gd3", "mean": 3.59, "tensor": [[3.84, -0.37, 0.2], [-0.34, 2.7, -0.35], [0.16, -0.57, 4.25]]}, {"site": "Gd4", "mean": 3.57, "tensor": [[3.58, 0.24, 0.24], [0.26, 3.57, -0.44], [0.16, -0.33, 3.57]]}, {"site": "N1", "mean": -3.31, "tensor": [[-3.54, 0.29, -0.66], [0.45, -2.69, 0.43], [-0.62, 0.44, -3.71]]}, {"site": "N2", "mean": -3.38, "tensor": [[-3.18, 0.13, -0.54], [0.21, -2.64, 0.36], [-0.44, 0.42, -4.32]]}, {"site": "Br1", "mean": -1.29, "tensor": [[-1.87, 0.11, 0.29], [0.18, -0.81, 0.14], [0.28, 0.21, -1.18]]}, {"site": "Br2", "mean": -1.25, "tensor": [[-0.64, -0.13, -0.2], [-0.32, -1.89, -0.19], [-0.21, -0.18, -1.21]]}, {"site": "Br3", "mean": -1.13, "tensor": [[-1.13, 0.22, -0.1], [0.13, -0.89, 0.19], [-0.09, 0.13, -1.37]]}, {"site": "Br4", "mean": -1.23, "tensor": [[-1.5, -0.01, 0.09], [-0.13, -1.03, 0.19], [0.05, 0.2, -1.16]]}, {"site": "Br5", "mean": -1.37, "tensor": [[-1.72, -0.29, 0.28], [-0.27, -0.81, 0.21], [0.32, 0.14, -1.59]]}, {"site": "Br6", "mean": -1.34, "tensor": [[-0.94, 0.18, -0.23], [0.34, -2.18, -0.26], [-0.31, -0.22, -0.91]]}], "infrared_active_frequencies_cm-1": [39, 52, 60, 70, 74, 75, 82, 89, 91, 95, 99, 102, 106, 112, 116, 119, 122, 128, 130, 136, 143, 147, 158, 164, 168, 177, 190, 406, 414, 490, 519, 524, 598], "permittivity_that_each_adds": [0.41, 0.42, 0.18, 0.1, 0.75, 0.4, 0.12, 0.22, 0.01, 0.49, 0.07, 0.22, 0.14, 0.04, 0.14, 0.16, 0.11, 0.07, 0.09, 0.23, 0.06, 0.21, 0.05, 0.11, 0.1, 0.03, 0.02, 0.75, 0.04, 0.24, 0.22, 0.15, 0.01], "other_optical_frequencies_cm-1": [36, 39, 58, 62, 67, 72, 76, 81, 87, 89, 90, 97, 103, 106, 111, 114, 121, 125, 129, 134, 134, 139, 141, 148, 153, 161, 173, 180, 194, 207, 387, 411, 438, 488, 590, 645], "highest_polar_longitudinal_frequency_cm-1": 601}, "ground_state": {"method": "r²SCAN+rVV10", "program": "dft", "energy_above_hull_meV_per_atom": 0, "magnetic_order": "ferrimagnetic", "kind_of_order_is_decided_in_this_method": false}, "notes_on_the_results": {"notes": ["Those differ slightly, which adds to the error of any difference between the runs, and can by itself fail a check.", "Perturbation theory here doesn't take r²SCAN with spin, so the electronic permittivity is HSE06's, on the same structure. The field's k-mesh was a little too coarse. So HSE06's response is corrected by half of the change that PBEsol shows from that mesh to a converged one, since HSE06's electronic permittivity changed by about that share in our tests. Uncorrected, the mean electronic permittivity is 4.08.", "Of the 6.36 that the ions add to the mean permittivity, 0.75 comes from the vibration at 74 cm⁻¹ (kinetic energy 60% Br and 39% Gd) and 0.75 from that at 406 cm⁻¹ (96% N). The lowest vibration that adds 0.1 or more is at 39 cm⁻¹ (86% Br and 13% Gd), and adds 0.41. The polar vibrations' mean frequency, weighted by what each adds and taken over inverse squares, is 83 cm⁻¹.", "The lowest optical vibration's kinetic energy is 61% Br and 38% Gd, and the highest one's 99% N.", "The structure's symmetry forbids piezoelectricity.", "For comparison, the crystal was relaxed again and calculated wholly in PBEsol, without dispersion forces. Its volume there is 1.5% smaller. Its gap on the k-mesh is then 2.17 eV. That gives a mean electronic permittivity of 4.81 and a static one of 11.7, with the lowest vibration at 34 cm⁻¹. That relaxation, and any run in PBEsol with phonons or Berry phases, count in this record's times, but not in its values.", "The remaining notes are on the crystal's structure and ground state.", "The magnetic order is undecided, since the lowest states are too close to rank with confidence. Its opposed Gd moments are equal, as in an antiferromagnet, and it counts as ferrimagnetic only because no symmetry relates their sites."]}, "run_times": {"this_property": ["r²SCAN+rVV10 finite-difference Γ-point phonons with their ground state (24 atoms, 18 k-points, spin-polarised): 41 min on 16 vCPUs (Intel Xeon).", "r²SCAN+rVV10 single point with Berry-phase polarisation, 73 runs (24 atoms, 3×3×3 k-mesh, spin-polarised): 30 s to 2.0 min each on 16 vCPUs, summing to 77 min.", "HSE06 single point (24 atoms, 8 k-points, spin-polarised): 2.7 min on 16 vCPUs (Intel Xeon).", "HSE06 DFPT permittivity and Born charges with their ground state (24 atoms, 8 k-points, spin-polarised): 47 min on 32 vCPUs (Intel Xeon).", "PBEsol single point, 3 runs (24 atoms, spin-polarised): from 13 s (18 k-points) to 71 s (80 k-points) on 16 vCPUs (Intel Xeon), summing to 2.4 min.", "PBEsol single point with band energies, 4 runs (24 atoms, 80 k-points, spin-polarised): from 87 s (bands at 37 k-points) to 2.8 min (bands at 96 k-points) on 16 vCPUs (Intel Xeon), summing to 8.6 min.", "PBEsol DFPT permittivity and Born charges with their ground state (24 atoms, 8 k-points, spin-polarised): 8.1 min on 16 vCPUs (Intel Xeon).", "PBEsol DFPT permittivity and Born charges with their ground state (24 atoms, 36 k-points, further k-points of its own for the field's response, spin-polarised): 8.2 min on 16 vCPUs (Intel Xeon).", "PBEsol relaxation (24 atoms, 18 k-points, spin-polarised, 6 steps): 40 s on 16 vCPUs (Intel Xeon).", "PBEsol DFPT Γ-point phonons, permittivity and Born charges with their ground state (24 atoms, 36 k-points, further k-points of its own for the field's response, spin-polarised): 12 min on 16 vCPUs (Intel Xeon).", "Together these used 68 vCPU-hours."]}}